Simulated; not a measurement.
{"formula": "La2CoPd", "space_group": "Amm2", "property": "relaxed structure and formation energy", "method": {"name": "r²SCAN", "program": "dft", "known_error": "On magnetic metals in our tests, it missed measured formation enthalpies by 0.08 eV per atom and volumes by 2% on average. Its competing phases and elements may have used any of our builds. Put on one zero, their energies agreed within 0.13 meV per atom in nine of ten, but about one magnetic run in fifty ended in another state."}, "notes": ["A learned potential took the relaxation's first steps, and DFT finished it. No distortion of lower symmetry was looked for, except any that an order of spins or orbitals brings, so the crystal may be unstable against one.", "The hull is built from a list of measured and predicted phases of these elements, in the same method. Most of those were relaxed by a learned potential and then loosely by DFT, which in a few left the potential's cell as it was.", "In our tests the cohesive energies of 22 transition metals missed by 0.4 eV per atom on average, and a compound carries its elements' errors in proportion.", "The states at the Fermi level are averaged over about 0.1 eV.", "A label such as La1 counts that element's sites, in the structure's order.", "r²SCAN puts the magnetic metals Cr, Fe and Co too low in energy beside many of their compounds, so one that has been made can seem unstable, most of all where that element is among its competing phases. In our tests, the formation energies of CoSb, Co₂P, Zr₂Co, HfCo₂, FeGe, FeSi and Cr₃Si lay about 0.1 to 0.2 eV per atom above measured ones, but those of Pt's alloys with Cr or Fe (CrPt₃, FePt, FePt₃ and Fe₃Pt) lay about as far below.", "r²SCAN can give a metal moments that are too large, or that the real one lacks, and can choose the wrong order."], "structure": {"cell": {"a": 4.642, "b": 3.914, "c": 10.718}, "sites": [["La", "2a", 0, 0, 0], ["La", "2b", 0.5, 0, 0.2796], ["Pd", "2a", 0, 0, 0.7138], ["Co", "2b", 0.5, 0, 0.5505]], "relaxed_in": "r²SCAN", "before_relaxation": {"source": "a guess, made by putting other elements into a structure that a learned potential had relaxed, and scaling its cell", "space_group": "Amm2", "cell": {"a": 4.314, "b": 4.014, "c": 11}, "sites": [["La", "2a", 0, 0, 0], ["La", "2b", 0.5, 0, 0.2749], ["Pd", "2a", 0, 0, 0.7174], ["Co", "2b", 0.5, 0, 0.5565]]}}, "values": {"formation_energy_eV_per_atom": -0.346, "energy_above_hull_meV_per_atom": 112, "cohesive_energy_eV_per_atom": 4.52, "band_gap_eV": 0.0, "states_at_fermi_level_per_eV_per_atom": 0.48, "unenhanced_sommerfeld_coefficient_mJ_per_K2_per_mol_of_atoms": 1.12, "density_g_per_cm3": 7.56, "volume_Å3_per_atom": 24.34, "magnetic_order": "antiferromagnetic", "kind_of_order_is_decided_in_this_method": true, "net_moment_μB_per_formula_unit": 0.0, "dimensions_of_bonding": 3, "is_polar": true, "nearest_neighbours_Å": {"La–Co": 2.9, "Co–Pd": 2.91, "La–Pd": 3.01}, "neighbours": {"La1": "3 Pd (2 at 3.01 and 1 at 3.07 Å), 4 Co at 3.08 Å and 8 La (2 at 3.79, 4 at 3.85 and 2 at 3.91 Å)", "La2": "3 Co (1 at 2.90 and 2 at 3.14 Å), 4 Pd at 3.12 Å and 8 La (2 at 3.79, 4 at 3.85 and 2 at 3.91 Å)", "Pd": "2 Co at 2.91 Å and 7 La (2 at 3.01, 1 at 3.07 and 4 at 3.12 Å)", "Co": "7 La (1 at 2.90, 4 at 3.08 and 2 at 3.14 Å) and 2 Pd at 2.91 Å"}, "shortest_distances_of_other_pairs_Å": {"Pd–Pd": 3.91, "Co–Co": 3.91}, "lowest_mixture_of_other_formulas": [{"formula": "LaCo", "space_group": "P6_3/mmc", "share_of_atoms": 0.5, "formation_energy_eV_per_atom": -0.07, "structure_is_from": "our own calculations"}, {"formula": "LaPd", "space_group": "Cmcm", "share_of_atoms": 0.5, "formation_energy_eV_per_atom": -0.844, "structure_is_from": "the Materials Project"}], "energy_above_that_mixture_meV_per_atom": 112}, "notes_on_the_results": {"notes": ["The formation energy is relative to double hcp La, ferromagnetic fcc Co (lower in r²SCAN than its usual form) and fcc Pd (ferromagnetic in r²SCAN, unlike the real metal; the moments lower that metal by about 10 meV per Pd atom).", "Another structure of this formula, one built by analogy in space group Fm-3m, lies 50 meV per atom above the crystal."]}, "run_times": {"relaxation_and_ground_state": ["The learned potential PET-OMat, first guess at the structure, which DFT may not use (4 atoms): 7 s on 4 vCPUs (Intel Xeon).", "r²SCAN single point, 13 runs: from 15 s (4 atoms, 120 k-points, spin-polarised) to 92 s (8 atoms, 240 k-points, spin-polarised, light settings) on 4 vCPUs (Intel Xeon), summing to 9.3 min.", "r²SCAN single point, 5 runs (8 atoms, spin-polarised): from 17 s to 43 s (both of those: 270 k-points, light settings) on 16 vCPUs, summing to 2.1 min.", "r²SCAN relaxation, 4 runs (spin-polarised): from 13 s (4 atoms, 420 k-points, 4 steps) to 63 s (4 atoms, 2,240 k-points, 5 steps) on 16 vCPUs (AMD EPYC), summing to 2.0 min.", "r²SCAN single point with band energies (8 atoms, 640 k-points, bands at 204 k-points, spin-polarised): 48 s on 16 vCPUs (AMD EPYC).", "Together these used 2.0 vCPU-hours."]}}